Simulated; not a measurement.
{"defect": "N in place of O", "place": "1.1 Å into the amorphous Al₂O₃ from interface 2, the N face, (000-1), of Al₀.₂₅Ga₀.₇₅N under Al₂O₃", "stack": "Al₂O₃ on Al₀.₂₅Ga₀.₇₅N(0001)", "series": ["N on the O site of amorphous Al₂O₃ in a stack of Al₂O₃ on Al₀.₂₅Ga₀.₇₅N(0001), by its depth at interface 2, the N face, (000-1), of Al₀.₂₅Ga₀.₇₅N under Al₂O₃"], "model": "The clean cell has 285 atoms and is 11.5 × 11.5 Å in the plane. It repeats 13 Å of Al₀.₂₅Ga₀.₇₅N and 11 Å of amorphous Al₂O₃, with no vacuum. The cell is a periodic stack of 13 Å of Al₀.₂₅Ga₀.₇₅N(0001), at GaN's r²SCAN lattice in the plane, and 11 Å of amorphous Al₂O₃, of about 3.2 g/cm³. The alloy's Al atoms lie at random, while its band edges are those of an ordered crystal. The channel's two faces have 12 N–Al, 10 Ga–O, 4 Al–O, 3 N–H and 1 Ga–H bonds. The film has just enough oxygen to close every shell. The learned potentials NEP89 and PET-MAD melted the film and cooled it over about 110 ps, with restraints that kept the faces' chosen bonds, the layers and a small dipole, and hindered its crystallising. It was chosen from several such quenches for a clean gap and a weak field in the channel, in r²SCAN, as Al₂O₃ on GaN(0001), whose elements were then changed. r²SCAN made and undid 24 defects in it, to let it settle, and relaxed its atoms and its period. A real interface has many local structures, and this is only one model. The disorder of so small a cell leaves a built-in field of about 0.6 V/nm in the film, in HSE06, which shifts its levels with depth. The Al₂O₃ has partly ordered, following the crystal, with its O in five planes, so it is no true glass, though its band edges are taken as the glass's.", "method": "Plane-wave PAW DFT in our DFT code, with waves that fade out about a cutoff of 510 eV and end at 561, the one k-point (¼, ¼, ¼) and 0.01 eV of Gaussian smearing. The meta-GGA r²SCAN and the screened hybrid HSE06 each relaxed all the atoms, at a fixed lattice. The learned potential PET-MAD, which knows no charge, relaxed 48 starts near this site and proposed 13 forms. Rough neutral single points, and then the relaxed states' orbitals, suggested which charges could be stable with the Fermi level between about -0.9 and 4.5 eV on HSE06's scale below. No charge past ±4 was tried, nor past ±2 in a cell that differs from the clean one only by an O atom or an added H. This case is an exception, as its search went on to +5. r²SCAN relaxed the likeliest forms, and some that were built by rule, with the charge +5, +4, +3, +2, +1, 0 or −1. In each charge that it held, it also relaxed any new form among the lowest two that another learned potential found from those forms and 32 or more distortions. That search had two rounds, whose starts and forms are counted together, repeats included. The second had more and other distortions, and handed up to twice as many forms to r²SCAN. There were also starts with the guest bonded to nearby O atoms, as nitrite, sulfite or selenite, and with any H of its own as a proton beside it. In the end, in the model of the images, one Gaussian and its dipole were replaced, unless that gave a lower energy, by three Gaussian charges of either sign, at the defect's centre and 4 Å above and below it, which add up to its own and are fitted to the far atoms' potential. The forms were then ranked again. HSE06 relaxed the lowest of them and further starts, with the charge +5, +4, +3, +2, +1, 0 or −1. Each charge's lowest state was then solved again, in every functional, with a free spin and a search for lower electronic states. A charge counts only if it stays at the defect. Its periodic images are removed by this study's own solution of Komsa and Pasquarello's model, with a Gaussian charge and a fitted dipole between layers of calculated permittivity, lined up at the far atoms. As a check, HSE06 relaxed each state again in a cell of twice the area, without that search. A layer's band edges are calculated apart, in the same functional on a k-mesh, and lined up by the potential at its inner atoms. They are the bulk material's, and lack a thin layer's confinement, though a monolayer's are those of the lone sheet. A crystal's have r²SCAN's shift from spin–orbit coupling, which nothing else has, and a glass's lie in the tails of its bands. No energy has vibrations or temperature.", "known_errors": "Against 10 measured levels of dangling bonds at Si and SiC under SiO₂, HSE06 was 0.58 eV off on average (28% of the gap). That failed our check, as it did no better between like cases than predicting no change. On Si its +1/0 levels were on average 0.31 eV too low (28%), and its 0/−1 levels 0.13 eV too high (12%). On SiC those of a C adatom over a second-layer C, which may not be the measured centre, were 2.01 eV too high (62%). On the hollow site, which was tried afterwards, its +1/0 level was 0.43 eV too low (13%), and its 0/−1 level 0.92 eV too high (28%). Against 46 measured levels of main-group defects in bulk crystals, placed in the middle of such stacks' channels, HSE06 gave a value for 43, and was 0.13 eV off on average (7% of the gap). That missed our marks, but beat predicting no change between like cases. Against 24 measured levels of transition metals placed likewise, HSE06 was 0.18 eV off on average (13% of the gap). That passed our check. Against 9 measured levels in insulators, which are less surely assigned, HSE06 gave a value for 7, and was 0.54 eV off on average (8% of the insulator's calculated gap), mostly too low. That missed our marks, but beat predicting no change between like cases. Against 36 measured valence offsets at insulators, HSE06 was 0.73 eV off on average (36% of their size), mostly too low. That missed our marks, but beat predicting no change between like cases. HSE06's isotropic hyperfine couplings were a median of 22% from 9 measured ones. That missed our marks, but beat predicting no change between like cases. This stack's HSE06 barrier for holes from Al₀.₂₅Ga₀.₇₅N into amorphous Al₂O₃, at its (0001) face, is 0.77 eV (77%) under the median of 2 laboratories' measurements. This stack's HSE06 barrier for electrons from Al₀.₂₅Ga₀.₇₅N into amorphous Al₂O₃, at its (0001) face, is 0.64 eV (30%) under one laboratory's measurement. A 4×4 k-mesh moved r²SCAN's formation energies of seven defects by up to 0.03 eV (about 1%) in a stack on Si that is 12 Å wide, and a Si vacancy's by 0.18 eV (about 5%) in one of 11 Å. The search for forms had one round unless the method says two, and it can miss a lower one, above all in a glass. After one round, a harder search put some charge over 0.1 eV lower in r²SCAN in 18 of 70 random defects, by 0.55 eV on average (19% of those formation energies) and up to 1.3. After two, a third round did so in 8 of 50 others, by 0.47 eV on average (23% of those formation energies) and up to 1.0. A state with fewer than two unpaired electrons had our DFT code's light search for lower electronic states, and its standard one lowered none of 180 such states. In 139 defects, VASP's r²SCAN levels on the same structures differed by 0.02 eV on average (0.8% of the first layer's HSE06 gap).", "notes": ["In HSE06 these atoms have left their sites in the clean stack, by up to 1.6 Å: in charge +5, +4, +3 and +2, N286 and O216. The energies and levels of such a charge include that rearrangement.", "In HSE06's charge +5 the stack has rebonded well beyond the defect, and an atom over 5 Å away has moved by over 1 Å. Its energy and levels include that rearrangement.", "The defect may have further levels in its own layer's wider gap, since a charge whose orbital lies in the bands of Al₀.₂₅Ga₀.₇₅N can't be kept on it here.", "A level within about 1 eV of an edge of amorphous Al₂O₃ may be that of a carrier which the glass traps by itself, beside the defect.", "In charge +5 it lies 0.0 Å into the Al₀.₂₅Ga₀.₇₅N from interface 2, the N face, (000-1), of Al₀.₂₅Ga₀.₇₅N under Al₂O₃.", "At a level outside the gap of Al₀.₂₅Ga₀.₇₅N, one of the two charges would in time give its carrier to those bands. It stays at the defect here, since this thin cell's gap is wider or its own atoms hold it.", "In HSE06's charge +5 and +4 two anions have bonded to each other as N₂: the added N and the nitride's own N11. In +5 that molecule is free (1.10 Å), and in +4 (1.17 Å) N11 keeps one of its three bonds to Ga. So those energies and levels include taking an N out of the nitride, and neither is nitrite."], "conventions": "Edges, levels and orbitals count from each functional's own valence edge of Al₀.₂₅Ga₀.₇₅N, where that layer comes nearest to the defect. A formation energy has the Fermi level there, and exchanges atoms with N₂ molecules and O₂ molecules. Atoms keep their numbers in the clean stack. The near atoms' places count from the defect's centre, with z across the layers. Each is at its periodic image nearest that, so a bond may cross the cell's edge. An IAO charge is an atom's charge in our DFT code's intrinsic atomic orbitals. A distortion includes any shift of whole layers against each other, which so small a cell can exaggerate.", "the_site_in_the_clean_stack_in_HSE06": {"atoms": [{"atom": "O187", "bonds_angstrom": ["Al 1.773", "Al 1.812", "Al 1.850"], "bond_angles_degrees": [116.3, 117.3, 124.0], "iao_charge": -0.87}]}, "band_edges_eV": {"HSE06": {"Al₀.₂₅Ga₀.₇₅N": {"valence": 0.0, "conduction": 3.71}, "amorphous Al₂O₃": {"valence": -0.94, "conduction": 4.5}}, "HISS": {"Al₀.₂₅Ga₀.₇₅N": {"valence": 0.0, "conduction": 4.6}, "amorphous Al₂O₃": {"valence": -1.18, "conduction": 5.33}}, "TASK": {"Al₀.₂₅Ga₀.₇₅N": {"valence": 0.0, "conduction": 3.67}, "amorphous Al₂O₃": {"valence": -0.75, "conduction": 5.37}}, "r²SCAN": {"Al₀.₂₅Ga₀.₇₅N": {"valence": 0.0, "conduction": 2.89}, "amorphous Al₂O₃": {"valence": -0.68, "conduction": 3.69}}, "G₀W₀ from HSE06, in the bulk crystal, on HSE06's scale, with no like correction to the defect's levels": {"known_error": "G₀W₀'s edges aren't shown to be better than the hybrids'. It has no vertex terms or vibrations, its gap of Si is 1.41 eV, or 26% over the 1.12 measured at room temperature, and a start from r²SCAN made seven crystals' gaps 6 to 15% narrower.", "Al₀.₂₅Ga₀.₇₅N": {"valence": -0.83, "conduction": 3.65}}}, "lowest held charges as the Fermi level rises through the gap of Al₀.₂₅Ga₀.₇₅N": {"HSE06": ["+3", "+2", "0", "−1"], "HISS": ["+4", "+3", "+2", "0", "−1"], "TASK": ["+1", "0", "−1"], "r²SCAN": ["+2", "0", "−1"]}, "charge_transition_levels": [{"charges": "+5/+4", "eV": {"HSE06": -0.63, "HISS": -0.32, "TASK": -1.06}, "against Al₀.₂₅Ga₀.₇₅N": {"under the valence edge": ["HSE06", "HISS", "TASK"]}, "in_HSE06": {"both_charges_can_be_the_lowest": true, "mass_weighted_distortion_angstrom_root_u": 5.6, "note": "The two charges differ in their bonds, so the distortion and any relaxation energy include that rebonding, which may have a barrier.", "from the edges of Al₀.₂₅Ga₀.₇₅N, eV": {"over_valence": -0.63, "under_conduction": 4.34}, "from the edges of amorphous Al₂O₃, eV": {"over_valence": 0.31, "under_conduction": 5.13}, "at the fixed atoms of charge +5": {"vertical_level_eV": 1.25, "relaxation_energy_eV": 1.88}, "eV in a cell of twice the area": -0.69}}, {"charges": "+4/+3", "eV": {"HSE06": -0.1, "HISS": 0.29, "TASK": -0.51, "r²SCAN": -0.64}, "against Al₀.₂₅Ga₀.₇₅N": {"under the valence edge": ["HSE06", "TASK", "r²SCAN"], "in the gap": ["HISS"]}, "in_HSE06": {"both_charges_can_be_the_lowest": true, "mass_weighted_distortion_angstrom_root_u": 3.7, "note": "The two charges differ in their bonds, so the distortion and any relaxation energy include that rebonding, which may have a barrier.", "from the edges of Al₀.₂₅Ga₀.₇₅N, eV": {"over_valence": -0.1, "under_conduction": 3.81}, "from the edges of amorphous Al₂O₃, eV": {"over_valence": 0.84, "under_conduction": 4.6}, "at the fixed atoms of charge +4": {"vertical_level_eV": 1.26, "relaxation_energy_eV": 1.36}, "eV in a cell of twice the area": -0.13}}, {"charges": "+3/+2", "eV": {"HSE06": 0.34, "HISS": 0.62, "TASK": -0.23, "r²SCAN": -0.27}, "against Al₀.₂₅Ga₀.₇₅N": {"in the gap": ["HSE06", "HISS"], "under the valence edge": ["TASK", "r²SCAN"]}, "in_HSE06": {"both_charges_can_be_the_lowest": true, "mass_weighted_distortion_angstrom_root_u": 3.1, "note": "The two charges differ in their bonds, so the distortion and any relaxation energy include that rebonding, which may have a barrier.", "from the edges of Al₀.₂₅Ga₀.₇₅N, eV": {"over_valence": 0.34, "under_conduction": 3.37}, "from the edges of amorphous Al₂O₃, eV": {"over_valence": 1.28, "under_conduction": 4.16}, "at the fixed atoms of charge +3": {"vertical_level_eV": 1.89, "relaxation_energy_eV": 1.55}, "eV in a cell of twice the area": 0.33}}, {"charges": "+2/+1", "eV": {"HSE06": 1.01, "HISS": 1.51, "TASK": -0.18, "r²SCAN": 0.31}, "against Al₀.₂₅Ga₀.₇₅N": {"in the gap": ["HSE06", "HISS", "r²SCAN"], "under the valence edge": ["TASK"]}, "in_HSE06": {"both_charges_can_be_the_lowest": false, "mass_weighted_distortion_angstrom_root_u": 12.1, "note": "The two charges differ in their bonds, so the distortion and any relaxation energy include that rebonding, which may have a barrier.", "from the edges of Al₀.₂₅Ga₀.₇₅N, eV": {"over_valence": 1.01, "under_conduction": 2.71}, "from the edges of amorphous Al₂O₃, eV": {"over_valence": 1.94, "under_conduction": 3.49}, "at the fixed atoms of charge +2": {"vertical_level_eV": 2.58, "relaxation_energy_eV": 1.57}, "eV in a cell of twice the area": 1.02}}, {"charges": "+2/0", "eV": {"HSE06": 0.97, "HISS": 1.36, "TASK": -0.04, "r²SCAN": 0.23}, "against Al₀.₂₅Ga₀.₇₅N": {"in the gap": ["HSE06", "HISS", "r²SCAN"], "under the valence edge": ["TASK"]}, "in_HSE06": {"both_charges_can_be_the_lowest": true, "mass_weighted_distortion_angstrom_root_u": 13.6, "note": "The two charges differ in their bonds, so the distortion and any relaxation energy include that rebonding, which may have a barrier.", "from the edges of Al₀.₂₅Ga₀.₇₅N, eV": {"over_valence": 0.97, "under_conduction": 2.75}, "from the edges of amorphous Al₂O₃, eV": {"over_valence": 1.9, "under_conduction": 3.53}, "eV in a cell of twice the area": 0.97}}, {"charges": "+1/0", "eV": {"HSE06": 0.93, "HISS": 1.21, "TASK": 0.11, "r²SCAN": 0.15}, "against Al₀.₂₅Ga₀.₇₅N": {"in the gap": ["HSE06", "HISS", "TASK", "r²SCAN"]}, "in_HSE06": {"both_charges_can_be_the_lowest": false, "mass_weighted_distortion_angstrom_root_u": 5.1, "note": "The two charges differ in their bonds, so the distortion and any relaxation energy include that rebonding, which may have a barrier.", "from the edges of Al₀.₂₅Ga₀.₇₅N, eV": {"over_valence": 0.93, "under_conduction": 2.79}, "from the edges of amorphous Al₂O₃, eV": {"over_valence": 1.86, "under_conduction": 3.57}, "eV in a cell of twice the area": 0.91}}, {"charges": "0/−1", "eV": {"HSE06": 2.17, "HISS": 2.62, "TASK": 1.61, "r²SCAN": 1.66}, "against Al₀.₂₅Ga₀.₇₅N": {"in the gap": ["HSE06", "HISS", "TASK", "r²SCAN"]}, "in_HSE06": {"both_charges_can_be_the_lowest": true, "mass_weighted_distortion_angstrom_root_u": 1.4, "from the edges of Al₀.₂₅Ga₀.₇₅N, eV": {"over_valence": 2.17, "under_conduction": 1.54}, "from the edges of amorphous Al₂O₃, eV": {"over_valence": 3.11, "under_conduction": 2.33}, "at the fixed atoms of charge 0": {"vertical_level_eV": 3.15, "relaxation_energy_eV": 0.98}, "at the fixed atoms of charge −1": {"vertical_level_eV": 1.22, "relaxation_energy_eV": 0.96}, "eV in a cell of twice the area": 2.17}}], "U = E(q+1) + E(q−1) − 2E(q), in eV, by q": {"+4": {"HSE06": 0.53, "HISS": 0.61, "TASK": 0.54}, "+3": {"HSE06": 0.44, "HISS": 0.34, "TASK": 0.29, "r²SCAN": 0.38}, "+2": {"HSE06": 0.66, "HISS": 0.88, "TASK": 0.04, "r²SCAN": 0.58}, "+1": {"HSE06": -0.08, "HISS": -0.3, "TASK": 0.29, "r²SCAN": -0.16}, "0": {"HSE06": 1.25, "HISS": 1.41, "TASK": 1.5, "r²SCAN": 1.51}}, "charge_states": [{"charge": "+5", "formation_energy_eV": {"HSE06": 3.22, "HISS": 1.57}, "in_HSE06": {"net_spin_moment_mu_B": 0, "atoms": [{"atom": "N286", "bonds_angstrom": {"N11": 1.095}, "iao_charge": 0.14}, {"atom": "N11", "bonds_angstrom": {"N286": 1.095}, "iao_charge": 0.1, "iao_charge_in_the_clean_stack": -0.86}, {"atom": "Ga25", "bonds_angstrom": {"N40": 1.88, "N7": 1.881, "N10": 1.898}, "bond_angles_degrees": [114.7, 119.2, 121.2], "iao_charge": 0.87, "iao_charge_in_the_clean_stack": 0.83}, {"atom": "Ga26", "bonds_angstrom": {"N41": 1.843, "N8": 1.869, "N12": 1.888}, "bond_angles_degrees": [118.3, 119.7, 120.2], "iao_charge": 0.86, "iao_charge_in_the_clean_stack": 0.83}, {"atom": "Ga29", "bonds_angstrom": {"N44": 1.864, "N13": 1.867, "N14": 1.874}, "bond_angles_degrees": [115.2, 121.1, 122.7], "iao_charge": 0.87, "iao_charge_in_the_clean_stack": 0.84}, {"atom": "Al251", "bonds_angstrom": {"O250": 1.724, "O285": 1.754, "O219": 1.806, "O198": 1.812}, "bond_angles_degrees": [89.3, 89.5, 97.9, 114.5, 131.1, 137.1], "iao_charge": 1.32, "iao_charge_in_the_clean_stack": 1.26}, {"atom": "O185", "bonds_angstrom": {"Al236": 1.778, "Al204": 1.823, "Al262": 1.878}, "bond_angles_degrees": [98.2, 124.7, 129.3], "iao_charge": -0.88, "iao_charge_in_the_clean_stack": -0.91}, {"atom": "Al255", "bonds_angstrom": {"O177": 1.719, "O246": 1.736, "O232": 1.831, "O175": 1.844}, "bond_angles_degrees": [96.1, 97.6, 103.2, 105.2, 106.6, 140.1], "iao_charge": 1.35, "iao_charge_in_the_clean_stack": 1.32}], "new_bonds_angstrom": {"N11–N286": 1.1, "O185–Al236": 1.78, "Al195–O217": 1.93, "Al208–O216": 1.81, "O219–Al251": 1.81, "Al259–O266": 2.21}, "broken_bonds_angstrom": {"N11–Ga25": 2.47, "N11–Ga26": 2.7, "N11–Ga29": 2.43, "N11–Al251": 2.95, "O185–Al255": 2.7, "Al195–O264": 2.62, "Al196–O234": 2.68, "O216–Al236": 3.05, "Al220–O282": 2.84}, "largest_move_of_a_host_atom_angstrom": {"within 5 Å": 1.61, "beyond": 1.04}, "localised_orbitals": [{"eV": 0.64, "spin": "both", "filling": 0.0, "share_on_the_near_atoms": 0.85, "largest_shares": {"N286": 0.4, "N11": 0.34}}, {"eV": 0.79, "spin": "both", "filling": 0.0, "share_on_the_near_atoms": 0.92, "largest_shares": {"N286": 0.41, "N11": 0.4}}], "included_correction_for_periodic_images_eV": 3.03, "near_atoms_angstrom": {"N286": [-0.32, -1.02, 1.13], "O216": [0.25, 1.66, 0.07], "Al183": [-1.44, 1.23, 0.07], "Al208": [1.87, 0.88, 0.34], "O184": [-1.47, 1.2, -1.76], "O264": [2.54, -0.58, -0.14], "N11": [-0.29, -1.73, 1.96], "N12": [-1.46, 1.42, 2.02], "O250": [-0.56, -1.81, -2.22], "N14": [1.8, 0.7, 2.19], "Al251": [-0.58, -2.76, -0.78], "O198": [-2.14, -2.15, -0.1], "O237": [1.58, 0.17, -2.86], "O285": [1.01, -3.19, -0.18], "O269": [2.52, 2.53, -0.05], "Ga29": [1.84, -1.04, 2.89], "Ga26": [-2.21, -0.07, 2.89], "Al236": [-0.62, 2.36, -2.77], "N13": [2.66, -2.46, 2.0], "N8": [-3.66, -0.93, 2.08], "O219": [-1.13, -4.46, -0.49], "O185": [0.02, 1.77, -4.32], "Ga25": [-1.05, -3.93, 2.77], "Al262": [1.53, 0.7, -4.65], "N44": [1.32, -1.19, 4.68], "N41": [-1.82, -0.41, 4.66], "O175": [-2.72, 1.08, -4.35], "N7": [-2.73, -4.08, 1.92], "N10": [0.42, -4.89, 2.06], "N40": [-0.92, -3.52, 4.59], "Al255": [-1.75, 0.29, -5.71], "O246": [-0.55, -0.94, -5.94], "Al204": [0.03, 2.72, -5.87], "O232": [-1.15, 1.67, -6.74], "O177": [-3.08, -0.12, -6.72]}}, "change of HSE06's formation energy in a cell of twice the area, eV": 0.11}, {"charge": "+4", "formation_energy_eV": {"HSE06": 2.59, "HISS": 1.25, "r²SCAN": 5.15}, "in_HSE06": {"net_spin_moment_mu_B": 1, "atoms": [{"atom": "N286", "bonds_angstrom": {"N11": 1.169, "Al251": 2.137, "Al183": 2.218}, "bond_angles_degrees": [111.9, 120.9, 121.8], "iao_charge": -0.11}, {"atom": "N11", "bonds_angstrom": {"N286": 1.169, "Ga26": 2.189}, "bond_angles_degrees": [106.7], "iao_charge": -0.1, "iao_charge_in_the_clean_stack": -0.86}, {"atom": "Ga25", "bonds_angstrom": {"N7": 1.878, "N40": 1.888, "N10": 1.898}, "bond_angles_degrees": [113.8, 119.2, 119.8], "iao_charge": 0.88, "iao_charge_in_the_clean_stack": 0.83}, {"atom": "Ga29", "bonds_angstrom": {"N13": 1.871, "N44": 1.873, "N14": 1.882}, "bond_angles_degrees": [114.2, 118.7, 120.2], "iao_charge": 0.88, "iao_charge_in_the_clean_stack": 0.84}, {"atom": "Al251", "bonds_angstrom": {"O250": 1.739, "O285": 1.77, "O198": 1.825, "O219": 1.858, "N286": 2.137}, "iao_charge": 1.3, "iao_charge_in_the_clean_stack": 1.26}, {"atom": "O185", "bonds_angstrom": {"Al236": 1.787, "Al204": 1.821, "Al262": 1.89}, "bond_angles_degrees": [99.0, 124.0, 128.5], "iao_charge": -0.88, "iao_charge_in_the_clean_stack": -0.91}, {"atom": "Al255", "bonds_angstrom": {"O177": 1.724, "O246": 1.735, "O232": 1.835, "O175": 1.84}, "bond_angles_degrees": [95.6, 97.9, 102.8, 105.3, 106.3, 140.6], "iao_charge": 1.35, "iao_charge_in_the_clean_stack": 1.32}, {"atom": "Al196", "bonds_angstrom": {"O181": 1.774, "O153": 1.828, "O152": 1.84, "O163": 1.849}, "bond_angles_degrees": [95.8, 103.8, 107.0, 109.4, 117.5, 120.2], "iao_charge": 1.36, "iao_charge_in_the_clean_stack": 1.34}], "new_bonds_angstrom": {"N11–N286": 1.17, "Al183–N286": 2.22, "O185–Al236": 1.79, "Al208–O216": 1.81, "O219–Al251": 1.86, "Al251–N286": 2.14}, "broken_bonds_angstrom": {"N11–Ga25": 2.86, "N11–Ga29": 2.37, "N11–Al251": 2.79, "O185–Al255": 2.68, "Al196–O234": 2.55, "O216–Al236": 3.0, "Al220–O282": 2.71, "O237–Al240": 2.57}, "largest_move_of_a_host_atom_angstrom": {"within 5 Å": 1.61, "beyond": 0.47}, "hirshfeld_spins": {"N11": 0.4, "N286": 0.32}, "hyperfine_couplings_MHz": [{"atom": "Ga26", "isotope": "Ga-69", "isotropic": 26.2, "principal_values": [5.6, 6.7, 66.3]}, {"atom": "Al183", "isotope": "Al-27", "isotropic": 49.4, "principal_values": [41.3, 41.6, 65.3]}, {"atom": "N11", "isotope": "N-14", "isotropic": 12.0, "principal_values": [-12.8, -11.9, 60.6]}, {"atom": "Al251", "isotope": "Al-27", "isotropic": 32.6, "principal_values": [27.9, 28.0, 41.7]}], "localised_orbitals": [{"eV": 0.87, "spin": "down", "filling": 0.0, "share_on_the_near_atoms": 0.88, "largest_shares": {"N11": 0.34, "N286": 0.3, "Ga26": 0.06, "Al183": 0.05}}, {"eV": 0.98, "spin": "up", "filling": 0.0, "share_on_the_near_atoms": 0.86, "largest_shares": {"N286": 0.38, "N11": 0.32}}, {"eV": 1.22, "spin": "down", "filling": 0.0, "share_on_the_near_atoms": 0.85, "largest_shares": {"N286": 0.36, "N11": 0.33}}], "included_correction_for_periodic_images_eV": 1.97, "near_atoms_angstrom": {"N286": [-0.51, -0.91, 0.67], "O216": [0.28, 1.68, 0.04], "Al183": [-1.37, 1.05, 0.1], "Al208": [1.9, 0.94, 0.32], "N11": [-0.45, -1.24, 1.79], "O184": [-1.45, 1.13, -1.76], "Al251": [-0.58, -2.6, -0.64], "O264": [2.7, -0.49, -0.25], "N12": [-1.45, 1.44, 2.03], "N14": [1.81, 0.68, 2.16], "O250": [-0.58, -1.83, -2.2], "O198": [-2.29, -2.18, -0.16], "O237": [1.57, 0.12, -2.8], "O285": [1.03, -3.16, -0.14], "Ga29": [1.68, -1.08, 2.82], "Ga26": [-2.05, -0.17, 2.84], "O269": [2.5, 2.61, 0.03], "Al236": [-0.6, 2.31, -2.75], "N13": [2.66, -2.43, 1.97], "O219": [-1.12, -4.36, -0.47], "O185": [0.05, 1.71, -4.3], "Ga25": [-1.04, -3.88, 2.73], "Al262": [1.58, 0.65, -4.61], "N44": [1.31, -1.19, 4.65], "O175": [-2.7, 1.08, -4.34], "N7": [-2.73, -4.07, 1.93], "N10": [0.43, -4.87, 2.05], "N40": [-0.91, -3.5, 4.58], "Al255": [-1.75, 0.27, -5.69], "O246": [-0.55, -0.96, -5.94], "Al204": [0.06, 2.68, -5.84], "O232": [-1.12, 1.65, -6.73], "O177": [-3.07, -0.12, -6.72], "O181": [4.25, -3.41, -6.24], "Al196": [4.03, -3.34, -8.0], "O163": [2.41, -3.83, -8.76], "O153": [4.58, -1.82, -8.86], "O152": [5.36, -4.42, -8.65]}}, "change of HSE06's formation energy in a cell of twice the area, eV": 0.05, "higher_forms_without_the_electronic_search": {"r²SCAN": [{"eV_higher": 0.9, "net_spin_moment_mu_B": 1, "new_bonds_angstrom": {"N11–N286": 1.18, "O185–Al236": 1.89, "Al195–O217": 2.1, "Al204–O267": 2.21, "Al208–O282": 2.04, "O219–Al251": 1.85, "Al251–N286": 2.01}, "broken_bonds_angstrom": {"N11–Ga29": 2.45, "N11–Al251": 2.79, "O185–Al255": 2.6, "Al196–O234": 2.72, "Al220–O282": 2.8, "O237–Al240": 2.75, "O267–Al275": 2.49}}]}}, {"charge": "+3", "formation_energy_eV": {"HSE06": 2.49, "HISS": 1.54, "r²SCAN": 4.5}, "in_HSE06": {"net_spin_moment_mu_B": 0, "atoms": [{"atom": "N286", "bonds_angstrom": {"N11": 1.254, "Al251": 1.947, "Al183": 2.171}, "bond_angles_degrees": [112.3, 120.8, 121.8], "iao_charge": -0.27}, {"atom": "N11", "bonds_angstrom": {"N286": 1.254, "Ga26": 1.998, "Ga25": 2.257}, "bond_angles_degrees": [106.1, 110.9, 128.1], "iao_charge": -0.28, "iao_charge_in_the_clean_stack": -0.86}, {"atom": "Ga29", "bonds_angstrom": {"N13": 1.875, "N14": 1.879, "N44": 1.879}, "bond_angles_degrees": [113.3, 118.2, 119.3], "iao_charge": 0.9, "iao_charge_in_the_clean_stack": 0.84}, {"atom": "Al251", "bonds_angstrom": {"O250": 1.757, "O285": 1.791, "O198": 1.869, "O219": 1.883, "N286": 1.947}, "iao_charge": 1.29, "iao_charge_in_the_clean_stack": 1.26}, {"atom": "O185", "bonds_angstrom": {"Al236": 1.799, "Al204": 1.818, "Al262": 1.892}, "bond_angles_degrees": [99.0, 124.8, 127.6], "iao_charge": -0.88, "iao_charge_in_the_clean_stack": -0.91}, {"atom": "Al255", "bonds_angstrom": {"O177": 1.728, "O246": 1.736, "O175": 1.834, "O232": 1.84}, "bond_angles_degrees": [95.0, 98.2, 102.6, 105.5, 105.9, 140.9], "iao_charge": 1.35, "iao_charge_in_the_clean_stack": 1.32}, {"atom": "Al196", "bonds_angstrom": {"O181": 1.771, "O153": 1.826, "O152": 1.847, "O163": 1.852}, "bond_angles_degrees": [95.5, 103.0, 106.9, 109.3, 118.2, 120.5], "iao_charge": 1.36, "iao_charge_in_the_clean_stack": 1.34}, {"atom": "O234", "bonds_angstrom": {"Al276": 1.735, "Al189": 1.803, "Al209": 1.83}, "bond_angles_degrees": [97.0, 125.7, 131.6], "iao_charge": -0.9, "iao_charge_in_the_clean_stack": -0.89}], "new_bonds_angstrom": {"N11–N286": 1.25, "Al183–N286": 2.17, "O185–Al236": 1.8, "Al208–O216": 1.8, "O219–Al251": 1.88, "Al251–N286": 1.95}, "broken_bonds_angstrom": {"N11–Ga29": 2.52, "N11–Al251": 2.69, "O185–Al255": 2.67, "Al196–O234": 2.51, "O216–Al236": 2.96, "Al220–O282": 2.68, "O237–Al240": 2.57}, "largest_move_of_a_host_atom_angstrom": {"within 5 Å": 1.62, "beyond": 0.46}, "localised_orbitals": [{"eV": 1.51, "spin": "both", "filling": 0.0, "share_on_the_near_atoms": 0.9, "largest_shares": {"N286": 0.41, "N11": 0.29}}], "included_correction_for_periodic_images_eV": 1.11, "near_atoms_angstrom": {"N286": [-0.61, -1.07, 0.73], "Al183": [-1.32, 0.9, 0.16], "O216": [0.28, 1.67, 0.04], "Al208": [1.89, 0.93, 0.34], "O184": [-1.43, 1.07, -1.75], "N11": [-0.7, -1.49, 1.91], "Al251": [-0.55, -2.52, -0.57], "O264": [2.7, -0.49, -0.25], "N12": [-1.44, 1.41, 2.05], "N14": [1.8, 0.68, 2.17], "O250": [-0.56, -1.83, -2.19], "O198": [-2.35, -2.16, -0.26], "O237": [1.58, 0.12, -2.79], "O285": [1.07, -3.18, -0.17], "Ga29": [1.63, -1.08, 2.8], "Ga26": [-1.97, -0.26, 2.83], "Al236": [-0.59, 2.27, -2.72], "O269": [2.5, 2.61, 0.04], "N13": [2.65, -2.42, 1.98], "O219": [-1.11, -4.31, -0.44], "Ga25": [-0.97, -3.62, 2.61], "O185": [0.05, 1.69, -4.3], "Al262": [1.6, 0.64, -4.6], "N44": [1.3, -1.18, 4.65], "O175": [-2.69, 1.07, -4.33], "Al255": [-1.74, 0.27, -5.68], "O246": [-0.56, -0.97, -5.94], "Al204": [0.07, 2.67, -5.83], "Al209": [3.32, -2.07, -5.29], "Al189": [1.26, -1.06, -6.77], "O232": [-1.11, 1.65, -6.72], "O177": [-3.07, -0.11, -6.72], "O234": [3.05, -1.28, -6.92], "O181": [4.25, -3.42, -6.24], "Al276": [4.24, -0.42, -7.84], "Al196": [4.02, -3.33, -8.0], "O163": [2.41, -3.83, -8.76], "O153": [4.58, -1.83, -8.87], "O152": [5.36, -4.42, -8.65]}}, "change of HSE06's formation energy in a cell of twice the area, eV": 0.01, "higher_forms_without_the_electronic_search": {"HSE06": [{"eV_higher": 0.09, "net_spin_moment_mu_B": 2, "new_bonds_angstrom": {"N11–N286": 1.27, "Al183–N286": 2.14, "O185–Al236": 1.8, "Al208–O216": 1.82, "O219–Al251": 1.91, "Al251–N286": 2.03}, "broken_bonds_angstrom": {"N11–Ga25": 2.63, "N11–Al251": 2.68, "O185–Al255": 2.62, "O216–Al236": 2.94, "Al220–O282": 2.68, "O237–Al240": 2.58}}], "r²SCAN": [{"eV_higher": 0.03, "net_spin_moment_mu_B": 2, "new_bonds_angstrom": {"N11–N286": 1.28, "Al183–N286": 2.14, "O185–Al236": 1.8, "Al208–O216": 1.82, "O219–Al251": 1.91, "Al251–N286": 2.02}, "broken_bonds_angstrom": {"N11–Ga25": 2.58, "N11–Al251": 2.68, "O185–Al255": 2.62, "O216–Al236": 2.94, "Al220–O282": 2.69, "O237–Al240": 2.57}}, {"eV_higher": 1.2, "net_spin_moment_mu_B": 0, "new_bonds_angstrom": {"N11–N286": 1.27, "Al183–N286": 2.25, "Al195–O217": 2.26, "Al208–O282": 2.05, "O219–Al251": 1.9, "Al251–N286": 1.95}, "broken_bonds_angstrom": {"N11–Ga29": 2.4, "N11–Al251": 2.67, "Al220–O282": 2.75, "O237–Al240": 2.58}}, {"eV_higher": 3.41, "net_spin_moment_mu_B": 0, "new_bonds_angstrom": {"N11–O198": 1.57, "Al183–N286": 1.87, "Al208–N286": 1.82, "Al251–N286": 1.82}, "broken_bonds_angstrom": {"N11–Ga29": 2.93, "Al173–O265": 2.84, "O198–Al202": 2.39}}]}}, {"charge": "+2", "formation_energy_eV": {"HSE06": 2.84, "HISS": 2.17, "r²SCAN": 4.24}, "in_HSE06": {"net_spin_moment_mu_B": 1, "atoms": [{"atom": "N286", "bonds_angstrom": {"N11": 1.398, "Al251": 1.906, "Al183": 2.052}, "bond_angles_degrees": [107.6, 121.9, 122.7], "iao_charge": -0.44}, {"atom": "N11", "bonds_angstrom": {"N286": 1.398, "Ga26": 1.978, "Ga29": 2.058, "Ga25": 2.178}, "bond_angles_degrees": [101.0, 104.7, 104.9, 106.7, 113.2, 126.5], "iao_charge": -0.47, "iao_charge_in_the_clean_stack": -0.86}, {"atom": "Al251", "bonds_angstrom": {"O250": 1.773, "O285": 1.809, "O198": 1.86, "N286": 1.906, "O219": 1.933}, "iao_charge": 1.28, "iao_charge_in_the_clean_stack": 1.26}, {"atom": "O185", "bonds_angstrom": {"Al236": 1.811, "Al204": 1.814, "Al262": 1.892}, "bond_angles_degrees": [99.3, 123.8, 126.0], "iao_charge": -0.88, "iao_charge_in_the_clean_stack": -0.91}, {"atom": "Al255", "bonds_angstrom": {"O177": 1.735, "O246": 1.738, "O175": 1.831, "O232": 1.846}, "bond_angles_degrees": [94.2, 97.9, 102.5, 104.9, 106.3, 141.5], "iao_charge": 1.34, "iao_charge_in_the_clean_stack": 1.32}, {"atom": "O216", "bonds_angstrom": {"Al183": 1.776, "Al208": 1.807, "Al259": 1.807}, "bond_angles_degrees": [93.9, 120.7, 139.7], "iao_charge": -0.89, "iao_charge_in_the_clean_stack": -0.91}, {"atom": "Al236", "bonds_angstrom": {"O184": 1.747, "O266": 1.748, "O185": 1.811, "O229": 1.868}, "bond_angles_degrees": [98.0, 99.3, 102.4, 115.2, 119.4, 123.3], "iao_charge": 1.35, "iao_charge_in_the_clean_stack": 1.37}, {"atom": "Al220", "bonds_angstrom": {"O269": 1.753, "O254": 1.783, "O242": 1.799, "N5": 1.874}, "bond_angles_degrees": [92.8, 98.0, 109.9, 113.9, 119.7, 124.4], "iao_charge": 1.29, "iao_charge_in_the_clean_stack": 1.26}], "new_bonds_angstrom": {"N11–N286": 1.4, "Al183–N286": 2.05, "O185–Al236": 1.81, "Al208–O216": 1.81, "O219–Al251": 1.93, "Al251–N286": 1.91}, "broken_bonds_angstrom": {"N11–Al251": 2.68, "O185–Al255": 2.61, "O216–Al236": 2.92, "Al220–O282": 2.67, "O237–Al240": 2.58}, "largest_move_of_a_host_atom_angstrom": {"within 5 Å": 1.54, "beyond": 0.44}, "hirshfeld_spins": {"N286": 0.57, "N11": 0.17}, "hyperfine_couplings_MHz": [{"atom": "Ga29", "isotope": "Ga-69", "isotropic": 172.5, "principal_values": [155.0, 156.0, 206.4]}, {"atom": "N286", "isotope": "N-14", "isotropic": 29.9, "principal_values": [-4.8, -3.7, 98.1]}, {"atom": "O198", "isotope": "O-17", "isotropic": -27.9, "principal_values": [-44.0, -20.0, -19.8]}, {"atom": "N11", "isotope": "N-14", "isotropic": 3.9, "principal_values": [-5.7, -5.4, 22.7]}], "localised_orbitals": [{"eV": 2.24, "spin": "down", "filling": 0.0, "share_on_the_near_atoms": 0.89, "largest_shares": {"N286": 0.52, "N11": 0.15}}], "included_correction_for_periodic_images_eV": 0.49, "near_atoms_angstrom": {"N286": [-0.49, -0.97, 0.68], "Al183": [-1.28, 0.86, 0.18], "O216": [0.25, 1.75, 0.03], "Al208": [1.83, 0.94, 0.35], "O184": [-1.41, 1.04, -1.76], "N11": [-0.51, -1.48, 1.98], "Al251": [-0.55, -2.45, -0.51], "O264": [2.68, -0.47, -0.24], "N12": [-1.44, 1.4, 2.07], "N14": [1.77, 0.69, 2.18], "O250": [-0.56, -1.84, -2.18], "O237": [1.58, 0.13, -2.8], "O198": [-2.37, -2.18, -0.24], "Ga29": [1.37, -1.12, 2.72], "O285": [1.07, -3.18, -0.18], "Ga26": [-1.9, -0.33, 2.8], "Al259": [0.91, 3.41, 0.29], "Al236": [-0.59, 2.24, -2.73], "O269": [2.48, 2.62, 0.04], "O266": [0.83, 3.11, -2.18], "O219": [-1.11, -4.3, -0.43], "Ga25": [-0.97, -3.52, 2.57], "O185": [0.03, 1.65, -4.32], "O229": [-1.91, 3.56, -2.68], "Al262": [1.6, 0.64, -4.6], "Al220": [4.19, 2.97, 0.25], "O175": [-2.69, 1.07, -4.32], "N5": [4.06, 2.94, 2.12], "O242": [5.52, 1.89, -0.28], "Al255": [-1.73, 0.28, -5.67], "O246": [-0.56, -0.97, -5.95], "Al204": [0.07, 2.67, -5.83], "O254": [4.73, 4.46, -0.57], "O232": [-1.11, 1.65, -6.73], "O177": [-3.05, -0.1, -6.72]}}, "change of HSE06's formation energy in a cell of twice the area, eV": -0.01, "higher_forms_without_the_electronic_search": {"r²SCAN": [{"eV_higher": 0.63, "net_spin_moment_mu_B": 1, "new_bonds_angstrom": {"N11–N286": 1.42, "Al183–N286": 2.0, "Al208–N286": 2.03, "O219–Al251": 2.08, "Al251–N286": 2.11}, "broken_bonds_angstrom": {"N11–Ga25": 3.05, "N11–Al251": 2.49}}, {"eV_higher": 2.46, "net_spin_moment_mu_B": 1, "new_bonds_angstrom": {"N11–O198": 1.62, "Al183–N286": 1.88, "Al208–N286": 1.83, "Al251–N286": 1.85}, "broken_bonds_angstrom": {"N11–Ga29": 2.93, "Al173–O265": 2.77, "O198–Al202": 2.31}}]}}, {"charge": "+1", "formation_energy_eV": {"HSE06": 3.84, "HISS": 3.67, "r²SCAN": 4.55}, "in_HSE06": {"net_spin_moment_mu_B": 0, "atoms": [{"atom": "N286", "bonds_angstrom": {"N11": 1.594, "Al251": 1.841, "Al183": 1.946, "Al208": 1.96}, "bond_angles_degrees": [81.6, 103.8, 112.0, 114.5, 118.8, 124.9], "iao_charge": -0.73}, {"atom": "N11", "bonds_angstrom": {"N286": 1.594, "Ga29": 1.954, "Ga26": 1.962}, "bond_angles_degrees": [105.3, 105.8, 113.0], "iao_charge": -0.6, "iao_charge_in_the_clean_stack": -0.86}, {"atom": "Ga25", "bonds_angstrom": {"N7": 1.885, "N10": 1.913, "N40": 1.943}, "bond_angles_degrees": [109.0, 115.0, 118.5], "iao_charge": 0.88, "iao_charge_in_the_clean_stack": 0.83}], "new_bonds_angstrom": {"N11–N286": 1.59, "Al183–N286": 1.95, "Al208–N286": 1.96, "Al251–N286": 1.84}, "broken_bonds_angstrom": {"N11–Ga25": 2.73}, "largest_move_of_a_host_atom_angstrom": {"within 5 Å": 0.61, "beyond": 0.09}, "included_correction_for_periodic_images_eV": 0.11, "near_atoms_angstrom": {"N286": [-0.13, -0.32, 0.45], "Al208": [1.6, 0.59, 0.48], "Al183": [-1.41, 1.13, 0.23], "Al251": [-0.46, -1.93, -0.38], "N11": [-0.36, -1.21, 1.75], "O184": [-1.45, 1.09, -1.75], "O250": [-0.51, -1.72, -2.16], "O264": [2.79, -0.53, -0.15], "O216": [-0.75, 2.78, -0.11], "N12": [-1.45, 1.45, 2.14], "N14": [1.76, 0.67, 2.29], "O269": [2.0, 2.32, 0.02], "O198": [-2.23, -2.2, -0.2], "O285": [0.9, -3.1, -0.18], "O237": [1.71, 0.27, -2.75], "Ga29": [1.32, -1.15, 2.74], "Ga26": [-1.84, -0.35, 2.72], "Ga25": [-1.05, -3.71, 2.61], "N10": [0.39, -4.84, 2.03], "N7": [-2.78, -4.05, 1.95], "N40": [-0.93, -3.48, 4.53]}}, "change of HSE06's formation energy in a cell of twice the area, eV": 0.01, "higher_forms_without_the_electronic_search": {"r²SCAN": [{"eV_higher": 0.29, "net_spin_moment_mu_B": 0, "new_bonds_angstrom": {"N11–N286": 1.61, "Al183–N286": 1.96, "O185–Al236": 1.84, "Al208–O216": 1.86, "Al208–N286": 2.22, "O219–Al251": 2.13, "Al251–N286": 1.87}, "broken_bonds_angstrom": {"N11–Al251": 2.53, "O185–Al255": 2.52, "O216–Al236": 2.84, "Al220–O282": 2.56, "O237–Al240": 2.52}}, {"eV_higher": 1.37, "net_spin_moment_mu_B": 0, "new_bonds_angstrom": {"Al183–N286": 1.97, "O198–Al257": 2.07, "Al208–N286": 1.94, "O250–N286": 1.62, "Al251–N286": 1.86}, "broken_bonds_angstrom": {"O250–Al257": 2.55}}, {"eV_higher": 2.75, "net_spin_moment_mu_B": 0, "new_bonds_angstrom": {"N11–O198": 1.63, "Al183–N286": 1.81, "Al208–N286": 1.74, "Al251–N286": 1.76}, "broken_bonds_angstrom": {"N11–Al251": 2.57, "Al173–O265": 3.12, "O198–Al202": 2.62}}]}}, {"charge": "0", "formation_energy_eV": {"HSE06": 4.77, "HISS": 4.88, "r²SCAN": 4.7}, "in_HSE06": {"net_spin_moment_mu_B": 1, "atoms": [{"atom": "N286", "bonds_angstrom": {"Al208": 1.854, "Al183": 1.871, "Al251": 1.878}, "bond_angles_degrees": [116.0, 117.5, 124.7], "iao_charge": -0.74}], "new_bonds_angstrom": {"Al183–N286": 1.87, "Al208–N286": 1.85, "Al251–N286": 1.88}, "largest_move_of_a_host_atom_angstrom": {"within 5 Å": 0.07, "beyond": 0.02}, "hirshfeld_spins": {"N286": 0.73}, "hyperfine_couplings_MHz": [{"atom": "N286", "isotope": "N-14", "isotropic": 26.6, "principal_values": [-13.0, -12.9, 105.7]}, {"atom": "Al208", "isotope": "Al-27", "isotropic": -33.8, "principal_values": [-35.5, -35.2, -30.5]}, {"atom": "Al183", "isotope": "Al-27", "isotropic": -32.8, "principal_values": [-33.8, -33.3, -31.2]}, {"atom": "O184", "isotope": "O-17", "isotropic": -17.5, "principal_values": [-25.4, -13.6, -13.5]}], "localised_orbitals": [{"eV": 2.78, "spin": "down", "filling": 0.0, "share_on_the_near_atoms": 0.93, "largest_shares": {"N286": 0.68}}], "included_correction_for_periodic_images_eV": 0.0, "near_atoms_angstrom": {"N286": [0.0, 0.0, 0.0], "Al208": [1.69, 0.66, 0.39], "Al183": [-1.41, 1.21, 0.16], "Al251": [-0.43, -1.82, -0.12], "O184": [-1.5, 1.22, -1.8], "N11": [-0.49, -1.76, 1.98], "O250": [-0.48, -1.71, -2.06], "N14": [1.71, 0.59, 2.22], "N12": [-1.42, 1.34, 2.1], "O264": [2.88, -0.51, -0.15], "O216": [-0.79, 2.9, -0.11], "O198": [-2.23, -2.16, -0.19], "O269": [2.04, 2.41, 0.01], "O285": [0.94, -3.07, -0.14], "Ga29": [1.24, -1.26, 2.7], "O237": [1.73, 0.29, -2.75], "Ga26": [-1.8, -0.49, 2.68]}}, "change of HSE06's formation energy in a cell of twice the area, eV": 0.0, "higher_forms_without_the_electronic_search": {"r²SCAN": [{"eV_higher": 1.04, "net_spin_moment_mu_B": 1, "new_bonds_angstrom": {"Al183–O237": 1.82, "Al183–O250": 1.78, "Al183–N286": 1.77, "Al208–N286": 1.78, "Al241–O270": 2.1, "Al251–N286": 1.8}, "broken_bonds_angstrom": {"N12–Al183": 4.64, "Al183–O216": 3.59, "Al183–O270": 3.7, "Al220–O282": 2.45, "O250–Al251": 2.88}}]}}, {"charge": "−1", "formation_energy_eV": {"HSE06": 6.94, "HISS": 7.5, "r²SCAN": 6.36}, "in_HSE06": {"net_spin_moment_mu_B": 0, "atoms": [{"atom": "N286", "bonds_angstrom": {"Al208": 1.754, "Al183": 1.79, "Al251": 1.798}, "bond_angles_degrees": [115.7, 116.4, 125.2], "iao_charge": -1.16}], "new_bonds_angstrom": {"Al183–N286": 1.79, "Al208–N286": 1.75, "Al251–N286": 1.8}, "largest_move_of_a_host_atom_angstrom": {"within 5 Å": 0.1, "beyond": 0.06}, "localised_orbitals": [{"eV": 1.67, "spin": "both", "filling": 1.0, "share_on_the_near_atoms": 0.93, "largest_shares": {"N286": 0.65}}], "included_correction_for_periodic_images_eV": 0.14, "near_atoms_angstrom": {"N286": [0.04, 0.02, -0.02], "Al183": [-1.33, 1.16, 0.15], "Al251": [-0.4, -1.72, -0.12], "Al208": [1.62, 0.63, 0.41], "O184": [-1.54, 1.26, -1.84], "N11": [-0.51, -1.8, 2.04], "O250": [-0.49, -1.73, -2.11], "N12": [-1.43, 1.35, 2.13], "N14": [1.74, 0.6, 2.26], "O264": [2.9, -0.5, -0.13], "O216": [-0.79, 2.9, -0.09], "O198": [-2.21, -2.16, -0.2], "O269": [2.06, 2.42, 0.03], "O285": [0.92, -3.06, -0.13], "Ga29": [1.22, -1.24, 2.69], "Ga26": [-1.78, -0.49, 2.68], "O237": [1.75, 0.3, -2.8]}}, "change of HSE06's formation energy in a cell of twice the area, eV": 0.0}], "to_add_to_HSE06's_formation_energies_eV": {"with O from amorphous Al₂O₃ that is in equilibrium with the element Al": -5.0}, "agreement_of_the_functionals": {"formation_energies_of_one_sign": "7 of 7"}, "levels_in_a_second_code_eV": {"about": "Single points in VASP 6.6.1, at 600 eV in r²SCAN and 450 eV in HSE06, on the same structures, in the lowest of the spins tried and with no test of where the charge lies, with the same correction, and lined up with our DFT code's band edges by the middle of the clean cell's gap.", "r²SCAN": {"+4/+3": -0.67, "+3/+2": -0.28, "+2/+1": 0.32, "+2/0": 0.23, "+1/0": 0.13, "0/−1": 1.69}}, "run_times": ["r²SCAN relaxation in our DFT code (285 atoms): 55 s on 16 vCPUs (AMD EPYC).", "search of the defect's forms with the learned potential PET-MAD, 2 runs (285 atoms): 181 to 279 s each on 16 vCPUs (AMD EPYC, Intel Xeon).", "r²SCAN single point with a search for lower states in our DFT code (285 atoms): 111 s on 16 vCPUs (AMD EPYC).", "r²SCAN rough single points on the proposed forms in our DFT code, 4 runs (285 atoms): 71 to 192 s each on 16 vCPUs (AMD EPYC, AMD EPYC 9755).", "r²SCAN relaxation in our DFT code, 38 runs (285 atoms): 11 to 35 s each on one H100.", "relaxations with a learned potential, and not DFT, 6 runs (285 atoms): 9 to 20 s each on one shared H100.", "r²SCAN single point with a search for lower states in our DFT code, 7 runs (285 atoms): 12 to 31 s each on one H100.", "HSE06 relaxation in our DFT code (285 atoms): 322 s on 16 vCPUs (AMD EPYC).", "HSE06 single point with a search for lower states in our DFT code (285 atoms): 36 s on one H200.", "HSE06 relaxation in our DFT code, 15 runs (285 to 570 atoms): 18 to 119 s each on one H100.", "HSE06 single point with a search for lower states in our DFT code, 13 runs (285 atoms): 36 to 85 s each on one H100.", "HISS single point with a search for lower states in our DFT code, 7 runs (285 atoms): 53 to 92 s each on one H100.", "HISS single point with a search for lower states in our DFT code (285 atoms): 59 s on one H200.", "TASK single point with a search for lower states in our DFT code, 7 runs (285 atoms): 13 to 19 s each on one H100.", "TASK single point with a search for lower states in our DFT code (285 atoms): 141 s on 16 vCPUs (AMD EPYC).", "HSE06 relaxation in our DFT code (570 atoms): 31 s on one H200."]}